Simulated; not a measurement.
{"formula": "CrMoSe4", "space_group": "P-6m2", "property": "relaxed structure and formation energy", "method": {"name": "r²SCAN+rVV10", "program": "dft", "known_error": "On layered crystals in our tests, it missed measured formation enthalpies by 0.08 eV per atom and volumes by 1.9% on average. Its competing phases and elements may have used any of our builds. Put on one zero, their energies agreed within 0.13 meV per atom in nine of ten, but about one magnetic run in fifty ended in another state."}, "notes": ["The hull is built from a list of measured and predicted phases of these elements, in the same method. Most of those were relaxed by a learned potential and then loosely by DFT, which in a few left the potential's cell as it was.", "In our tests the cohesive energies of 22 transition metals missed by 0.4 eV per atom on average, and a compound carries its elements' errors in proportion.", "A label such as Se1 counts that element's sites, in the structure's order.", "Through its 6 Se, Cr shares edges with 6 Cr. Through its 6 Se, Mo shares edges with 6 Mo.", "The formation energy is relative to antiferromagnetic bcc Cr, bcc Mo and trigonal Se.", "r²SCAN+rVV10 can give a metal moments that are too large, or that the real one lacks, and can choose the wrong order."], "caution": "Some of these results are doubtful; see the notes after them.", "structure": {"cell": {"a": 3.304, "c": 12.97}, "sites": [["Cr", "1a", 0, 0, 0], ["Mo", "1d", "1/3", "2/3", 0.5], ["Se", "2g", 0, 0, 0.3722], ["Se", "2h", "1/3", "2/3", 0.1209]], "relaxed_in": "r²SCAN+rVV10", "before_relaxation": {"source": "a calculated one from the Open Quantum Materials Database", "space_group": "P-6m2", "cell": {"a": 3.269, "c": 13.411}, "sites": [["Cr", "1a", 0, 0, 0], ["Mo", "1d", "1/3", "2/3", 0.5], ["Se", "2g", 0, 0, 0.374], ["Se", "2h", "1/3", "2/3", 0.1157]]}}, "values": {"formation_energy_eV_per_atom": -0.65, "energy_above_hull_meV_per_atom": 75, "cohesive_energy_eV_per_atom": 4.08, "band_gap_eV": 0.0, "states_at_fermi_level_per_eV_per_atom": 0.1, "unenhanced_sommerfeld_coefficient_mJ_per_K2_per_mol_of_atoms": 0.23, "density_g_per_cm3": 6.28, "volume_Å3_per_atom": 20.44, "magnetic_order": "antiferromagnetic", "kind_of_order_is_decided_in_this_method": false, "net_moment_μB_per_formula_unit": 0.0, "dimensions_of_bonding": 2, "is_polar": false, "nearest_neighbours_Å": {"Cr–Se": 2.47, "Mo–Se": 2.53}, "neighbours": {"Cr": "6 Se at 2.47 Å [CrSe₆ trigonal prism]", "Mo": "6 Se at 2.53 Å and 6 Mo at 3.30 Å [MoSe₆ trigonal prism]", "Se1": "3 Mo at 2.53 Å", "Se2": "3 Cr at 2.47 Å"}, "shortest_distances_of_other_pairs_Å": {"Cr–Cr": 3.3}, "lowest_mixture_of_other_formulas": [{"formula": "MoSe2", "space_group": "R3m", "share_of_atoms": 0.5, "formation_energy_eV_per_atom": -0.754, "structure_is_from": "the Materials Project"}, {"formula": "Cr2Se3", "space_group": "R-3", "share_of_atoms": 0.417, "formation_energy_eV_per_atom": -0.834, "structure_is_from": "the Materials Project"}, {"formula": "Se", "share_of_atoms": 0.083}], "energy_above_that_mixture_meV_per_atom": 75}, "notes_on_the_results": {"notes": ["DFT reaches this structure both by itself and after a learned potential has taken the relaxation's first steps. No distortion of lower symmetry was looked for, except any that an order of spins or orbitals brings, so the crystal may be unstable against one.", "The states at the Fermi level are averaged over about 0.1 eV. Its bands overlap so little that this average may be what gives it most of them, so they and the Sommerfeld coefficient are only rough.", "The strongest bonds, judged by their lengths, form layers, and the shortest contact between those is Se–Se at 3.78 Å.", "Another structure of this formula, one built by analogy in space group P-3m1, lies 7 meV per atom above the crystal.", "The magnetic order is undecided, since the states that were compared may fill their orbitals differently.", "In its magnetic order, a distortion strains the crystal by up to 0.3% and shifts atoms by up to 0.01 Å, which is averaged out in the structure that is given.", "It has no gap, as the valence and conduction bands overlap, by at least 0.05 eV.", "Its bands, in r²SCAN+rVV10, touch or overlap only slightly, and that functional can close a real gap."]}, "run_times": {"relaxation_and_ground_state": ["The learned potential PET-OMat, first guess at the structure, which DFT may not use (6 atoms): 10 s on 4 vCPUs (AMD EPYC).", "r²SCAN+rVV10 single point, 13 runs: from 9 s (6 atoms, 98 k-points, spin-polarised) to 21 s (6 atoms, 484 k-points, spin-polarised, light settings) on 4 vCPUs (AMD EPYC), summing to 3.0 min.", "r²SCAN+rVV10 single point, 8 runs (spin-polarised, light settings): from 12 s (12 atoms, 242 k-points) to 49 s (24 atoms, 144 k-points) on 16 vCPUs (AMD EPYC), summing to 3.8 min.", "r²SCAN+rVV10 relaxation, 7 runs (spin-polarised): from 13 s (6 atoms, 363 k-points, 6 steps) to 70 s (24 atoms, 180 k-points, 2 steps) on 16 vCPUs (AMD EPYC), summing to 4.8 min.", "r²SCAN+rVV10 relaxation (6 atoms, 128 k-points, spin-polarised, 6 steps): 19 s on 4 vCPUs (AMD EPYC).", "r²SCAN+rVV10 single point with band energies, 2 runs (24 atoms, 180 k-points, spin-polarised): 65 s (bands at 21 k-points) and 2.5 min (bands at 120 k-points) on 16 vCPUs (AMD EPYC).", "Together these used 3.5 vCPU-hours."]}}